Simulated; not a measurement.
{"formula": "Li4Ni3SnO8", "space_group": "C2/m", "property": "refractive index and optical absorption", "method": {"name": "r²SCAN+U by independent particles, moved to HSE06's gap, without excitons, local fields, phonons or spin–orbit coupling", "program": "dft", "known_error": "We have no test on magnets, and in our tests on 54 other crystals with direct gaps over 1.2 eV, it missed the refractive index measured below the gap by 3% on average."}, "notes": ["HSE06 can hold up moments and open a false gap in a compound that is really a metal, as many with one d electron or a mixed valence are.", "The onsets share the error of HSE06's gap. In our tests on 44 magnetic insulators of 3d metals, HSE06 missed the measured gap, mostly an edge of absorption, by 0.7 eV on average, and was usually too wide.", "Coordinates of k are in the reciprocal axes of the conventional cell.", "The remaining notes are on the crystal's structure and ground state.", "In our tests on oxides of divalent Mn or Ni, the gap in r²SCAN with a U was mostly too narrow, by up to 1.8 eV.", "r²SCAN+U can choose the wrong magnetic order, or give one to a crystal that really has none."], "caution": "Some of these results are doubtful; see the notes after them.", "structure": {"cell": {"a": 10.187, "b": 5.93, "c": 5.933, "beta": 125.79}, "sites": [["Li", "2a", 0, 0, 0], ["Li", "2b", 0, 0.5, 0], ["Li", "4e", 0.25, 0.25, 0], ["Ni", "2c", 0, 0, 0.5], ["Ni", "4f", 0.25, 0.25, 0.5], ["Sn", "2d", 0, 0.5, 0.5], ["O", "4i", 0.2483, 0, 0.7037], ["O", "4i", 0.2543, 0, 0.2407], ["O", "8j", 0.0171, 0.2513, 0.2744]], "relaxed_in": "r²SCAN+U (U = 2.4 eV on Ni)", "starting_structure": "a calculated one from the Alexandria database"}, "values": {"refractive_index_at_long_wavelengths": 2.27, "electronic_permittivity": 5.15, "refractive_index_at_589_nm": 2.72, "refractive_index_at_589_nm_by_polarisation": {"at 23° from c": 2.52, "along b": 2.73, "at 13° from a": 2.91}, "birefringence_at_long_wavelengths": 0.248, "birefringence_at_589_nm": 0.39, "abbe_number": null, "onset_of_direct_absorption_at_1_per_μm_eV": 2.02, "onset_above_band_gap_eV": 0.29, "onset_of_direct_absorption_at_10_per_μm_eV": 2.39, "direct_absorption_at_589_nm_per_μm": 2.1, "efficiency_of_an_ideal_solar_cell_0.5_μm_thick_by_direct_absorption_percent": 18.5}, "ground_state": {"method": "r²SCAN+U", "program": "dft", "energy_above_hull_meV_per_atom": 23, "magnetic_order": "ferromagnetic"}, "notes_on_the_results": {"notes": ["Every transition is moved up by 1.31 eV, which makes the least direct gap 1.95 eV, as in HSE06. The band gap in HSE06 is 1.73 eV, and without phonons nothing is absorbed between the two. The calculated cell is nearly 4 copies of a smaller one, whose bands it folds together, so the least direct gap here may be an indirect gap of that smaller cell.", "The transition across r²SCAN+U's least direct gap, at the zone-boundary point k = (1, 0, 0) in this cell's folded zone, is weak: its Kane energy 2|p|²/m is 0.01 eV, as a mean over polarisations. No transition at that point up to 3.0 eV higher has a mean Kane energy of 1 eV.", "Some polarisation reaches 1 per μm at 1.99 eV, and at 2.17 eV all of them do, a spread of 0.17 eV. The first polarisation lies along b and the last along c, 90° apart.", "Up to 9 eV, the mean ε₂, smoothed by 0.1 eV, has peaks of 5.9 at 2.5 eV, 4.6 at 3.5 eV, 3.8 at 5.3 eV and 3.4 at 7.1 eV.", "Light of 589 nm lies above the direct gap, so the index there is the real part of a complex one, which we haven't tested and which can change fast with the wavelength. The mean index doesn't rise from 656 nm to 486, where it is 2.56 and 2.25, so it has no Abbe number.", "Sunlight (AM1.5G) offers 21.7 mA/cm² above the band gap of 1.73 eV, of which a film 500 nm thick on a mirror, with no reflection at its front, absorbs 14.1 by direct transitions. With only the radiative loss of a perfect absorber with that gap, a film's efficiency would be 18.5%. That is as uncertain as the absorption near the edge.", "The shift exceeds the gap that it corrects, so the strength of the absorption near the edge is uncertain. Where that absorption is strong, the index is uncertain too, even at long wavelengths. In a magnet one shift for all transitions is crude, and those within an ion's own shell, which colour many such crystals, are missing."]}, "run_times": {"this_property": ["HSE06 single point with band energies (16 atoms, 48 k-points, bands at 4 k-points, spin-polarised): 65 s on 16 vCPUs (Intel Xeon).", "r²SCAN+U single point with independent-particle optics (16 atoms, 384 k-points, 119 bands, k·p interpolation between the k-points, spin-polarised): 1.9 min on 16 vCPUs (Intel Xeon).", "r²SCAN+U single point with independent-particle optics (16 atoms, 384 k-points, 1 k-point for the optics, 35 empty bands, spin-polarised): 81 s on 16 vCPUs (Intel Xeon).", "Together these used 70 vCPU-minutes."]}}